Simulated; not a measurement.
{"formula": "Ni9Ge4B2", "space_group": "I-42m", "property": "Bader charges", "method": {"name": "r²SCAN, with Bader's analysis of the density", "program": "our DFT code", "known_error": "In our tests on over 100 crystals, our DFT code's and VASP's mean charges of an element differed by 0.01 e in the median, and by about 0.3 e at most, in perchlorates, where our DFT code's match a calculation with all the electrons."}, "notes": ["Sites are numbered by element in the order of the structure's list, and are given only where an element's atoms differ by 0.05 e or more.", "A Bader charge is not an oxidation state: in a salt it's usually smaller, and in an alloy it also counts how the atoms share the space.", "Our own script averages the atoms' charges, and gives any maximum of the density on a bond between two like atoms of a non-metal or metalloid to those atoms.", "Electrons between the atoms, as in an electride, count as an atom's unless the density has a maximum there."], "structure": {"cell": {"a": 8.724, "c": 4.285}, "sites": [["Ni", "2a", 0, 0, 0], ["Ni", "16j", 0.0773, 0.3024, 0.2485], ["Ge", "8i", 0.1544, 0.1544, 0.7081], ["B", "4c", 0, 0.5, 0]], "relaxed_in": "r²SCAN", "starting_structure": "a calculated one, made by putting other elements into a structure from the Materials Project or the Crystallography Open Database and relaxing it with the learned potential PET-OMat"}, "values": {"mean_charges_e": {"Ni": -0.01, "Ge": 0.13, "B": -0.2}, "charges_of_unlike_sites_e": {"Ni1": -0.13, "Ni2": 0.0}, "mean_basin_volumes_Å3": {"Ni": 10.5, "Ge": 13.6, "B": 7.0}}, "ground_state": {"method": "r²SCAN", "program": "our DFT code", "energy_above_hull_meV_per_atom": 11, "magnetic_order": "none"}, "run_times": {"this_property": ["Our DFT code, r²SCAN single point with Bader charges (15 atoms, 648 k-points): 2.1 min on 4 vCPUs (Intel Xeon)."]}}